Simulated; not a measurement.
{"formula": "Sc3ZrSb4", "space_group": "Cmmm", "property": "plasma frequency and Fermi velocity", "method": {"name": "r²SCAN+rVV10", "program": "The DFT code and BoltzTraP2 26.3.1", "known_error": "In our tests on 28 metals, its plasma frequencies missed the measured ones by 13% in the median and were mostly too high, most of all in the magnets Fe and FeSn, at 1.7 and 2.6 times the measured."}, "notes": ["BoltzTraP2 interpolated the bands from 1233 irreducible k-points. The sums over the Fermi surface are at 300 K, without spin–orbit coupling. The plasma frequency is Drude's, unscreened. All electrons are taken to have one mean free path λ, which isn't calculated. Correlations that make electrons heavier are left out."], "values": {"plasma_frequency_eV": 3.63, "rms_fermi_velocity_1e5_m_per_s": 6.4, "resistivity_times_mean_free_path_1e-16_ohm_m2": 24.1, "lowest_plasma_frequency_eV": 3.55, "highest_plasma_frequency_eV": 3.67, "resistivity_times_mean_free_path_along_best_axis_1e-16_ohm_m2": 23.5, "resistivity_times_mean_free_path_along_worst_axis_1e-16_ohm_m2": 24.6}, "structure": {"cell": {"a": 8.275, "b": 11.688, "c": 4.126}, "sites": [["Sc", "2a", 0, 0, 0], ["Sc", "4f", 0.25, 0.25, 0.5], ["Zr", "2b", 0.5, 0, 0], ["Sb", "4h", 0.2491, 0, 0.5], ["Sb", "4i", 0, 0.2495, 0]], "relaxed_in": "r²SCAN+rVV10", "starting_structure": "a calculated one from the Alexandria database"}, "ground_state": {"method": "r²SCAN+rVV10", "program": "dft", "energy_above_hull_meV_per_atom": 18, "magnetic_order": "none"}, "notes_on_the_results": {"notes": ["The plasma frequency is 3.67 eV along b, 3.67 along c and 3.55 along a, with a root mean square of 3.63. On their own k-mesh, these sums have 0.31 states per eV and atom at the Fermi level.", "The resistivity times λ is 23.5 × 10⁻¹⁶ Ω m² along c, 24.3 along b and 24.6 along a, with a harmonic mean of 24.1."]}, "run_times": {"this_property": ["r²SCAN+rVV10 single point with band energies, 7 runs (8 atoms, 240 k-points): from 8 s (bands at 74 k-points) to 32 s (bands at 1,233 k-points) on 16 vCPUs (AMD EPYC), summing to 1.8 min.", "BoltzTraP2, band interpolation and Boltzmann transport, 4 runs (8 atoms, 5 bands): from 4 s (74 irreducible k-points) to 10 s (1,233 irreducible k-points) on 4 vCPUs (AMD EPYC), summing to 22 s.", "Together these used 31 vCPU-minutes."]}}